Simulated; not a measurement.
{"formula": "Bi2FeSbO8", "space_group": "Cmmm", "property": "relaxed structure and formation energy", "method": {"name": "r²SCAN", "program": "dft", "known_error": "On oxides and halides in our tests, it missed measured formation enthalpies by 0.07 eV per atom and volumes by 1% on average. Its competing phases and elements may have used any of our builds. Put on one zero, their energies agreed within 0.13 meV per atom in nine of ten, but about one magnetic run in fifty ended in another state."}, "notes": ["A learned potential took the relaxation's first steps, and DFT finished it. No distortion of lower symmetry was looked for, except any that an order of spins or orbitals brings, so the crystal may be unstable against one.", "The values with spin–orbit coupling rest on a further run, with no atom moved and the spins started along c. All the others leave it out. In our tests on four compounds of Pb, formation energies lay 0.12 eV per atom below measured enthalpies on average without the coupling, and 0.03 below with it.", "The hull is built from a list of measured and predicted phases of these elements, in the same method. Most of those were relaxed by a learned potential and then loosely by DFT, which in a few left the potential's cell as it was.", "In our tests the cohesive energies of 22 transition metals missed by 0.4 eV per atom on average, and a compound carries its elements' errors in proportion.", "Without spin–orbit coupling, which lowers free atoms of Tl, Pb, Bi and Po, the cohesive energy is too high.", "The states at the Fermi level are averaged over about 0.1 eV.", "A label such as O1 counts that element's sites, in the structure's order.", "Our list of phases has no other structure of this formula, so none was compared.", "Without a U, r²SCAN can turn an insulating oxide or halide with moments into a metal.", "r²SCAN can give a metal moments that are too large, or that the real one lacks, and can choose the wrong order."], "caution": "Some of these results are doubtful; see the notes after them.", "values": {"formation_energy_eV_per_atom": -1.251, "energy_above_hull_meV_per_atom": 137, "cohesive_energy_eV_per_atom": 4.13, "band_gap_eV": 0.0, "states_at_fermi_level_per_eV_per_atom": 0.21, "unenhanced_sommerfeld_coefficient_mJ_per_K2_per_mol_of_atoms": 0.49, "density_g_per_cm3": 7.63, "volume_Å3_per_atom": 13.13, "magnetic_order": "antiferromagnetic", "kind_of_order_is_decided_in_this_method": false, "net_moment_μB_per_formula_unit": 0.0, "formation_energy_with_spin_orbit_eV_per_atom": -1.164, "band_gap_with_spin_orbit_eV": 0.0, "states_at_fermi_level_with_spin_orbit_per_eV_per_atom": 0.21, "dimensions_of_bonding": 3, "is_polar": false, "nearest_neighbours_Å": {"Fe–O": 1.92, "Sb–O": 1.99, "Bi–O": 2.21}, "neighbours": {"Bi": "6 O (4 at 2.21 and 2 at 2.23 Å) [BiO₆ octahedron, angles 80 to 97°]", "Fe": "6 O (2 at 1.92 and 4 at 2.14 Å) [FeO₆ octahedron, uneven bonds, angles 72 to 108°]", "Sb": "6 O (2 at 1.99 and 4 at 2.02 Å) [SbO₆ octahedron, angles 77 to 103°]", "O1": "1 Fe at 1.92 Å and 2 Bi at 2.21 Å", "O2": "1 Sb at 1.99 Å and 2 Bi at 2.21 Å", "O3": "1 Sb at 2.02 Å, 1 Fe at 2.14 Å and 1 Bi at 2.23 Å"}, "shortest_distances_of_other_pairs_Å": {"Bi–Bi": 3.24, "Fe–Sb": 3.31, "Bi–Fe": 3.78, "Bi–Sb": 3.81}, "lowest_mixture_of_other_formulas": [{"formula": "BiSbO4", "space_group": "C2/c", "share_of_atoms": 0.5, "formation_energy_eV_per_atom": -1.516, "structure_is_from": "the Materials Project"}, {"formula": "BiO2", "space_group": "C2/c", "share_of_atoms": 0.25, "formation_energy_eV_per_atom": -1.1, "structure_is_from": "the Materials Project"}, {"formula": "FeO2", "space_group": "P4_2/mnm", "share_of_atoms": 0.25, "formation_energy_eV_per_atom": -1.422, "structure_is_from": "our own calculations"}], "energy_above_that_mixture_meV_per_atom": 137}, "structure": {"cell": {"a": 6.831, "b": 6.959, "c": 6.627}, "sites": [["Bi", "4k", 0, 0, 0.2446], ["Fe", "2b", 0.5, 0, 0], ["Sb", "2c", 0.5, 0, 0.5], ["O", "4g", 0.2192, 0, 0], ["O", "4h", 0.2086, 0, 0.5], ["O", "8n", 0, 0.3198, 0.2613]], "relaxed_in": "r²SCAN", "before_relaxation": {"source": "a calculated one from the Alexandria database", "space_group": "Cmmm", "cell": {"a": 6.954, "b": 7.052, "c": 6.702}, "sites": [["Bi", "4k", 0, 0, 0.2449], ["Fe", "2b", 0.5, 0, 0], ["Sb", "2c", 0.5, 0, 0.5], ["O", "4g", 0.2141, 0, 0], ["O", "4h", 0.2103, 0, 0.5], ["O", "8n", 0, 0.3214, 0.2591]]}}, "notes_on_the_results": {"notes": ["In r²SCAN+U the crystal comes out ferromagnetic instead.", "Through its 6 O, Bi shares edges with 2 Bi, and corners with 4 Fe and 4 Sb. Through its 6 O, Fe shares edges with 2 Sb, and corners with 8 Bi. Through its 6 O, Sb shares edges with 2 Fe, and corners with 8 Bi.", "The formation energy is relative to rhombohedral Bi, ferromagnetic bcc Fe, rhombohedral Sb and O₂ molecules.", "The magnetic order is undecided, since the lowest states are too close to rank with confidence."]}, "run_times": {"relaxation_and_ground_state": ["The learned potential PET-OMat, first guess at the structure, which DFT may not use (12 atoms): 12 s on 4 vCPUs (AMD EPYC).", "r²SCAN single point, 6 runs (12 atoms): from 10 s (72 k-points, spin-polarised) to 21 s (256 k-points, spin-polarised, light settings) on 4 vCPUs (Intel Xeon), summing to 97 s.", "r²SCAN single point, 8 runs (spin-polarised): from 8 s (24 atoms, 96 k-points, light settings) to 17 s (24 atoms, 288 k-points) on 16 vCPUs, summing to 1.7 min.", "r²SCAN relaxation, 2 runs (spin-polarised): 12 s (12 atoms, 256 k-points, 6 steps) and 16 s (24 atoms, 128 k-points, 4 steps) on 16 vCPUs (AMD EPYC).", "r²SCAN single point with band energies (24 atoms, 288 k-points, bands at 166 k-points, spin-polarised): 36 s on 16 vCPUs (AMD EPYC).", "r²SCAN single point with density of states (24 atoms, 72 k-points, 576-point k-mesh for the density of states, spin-polarised): 27 s on 16 vCPUs (AMD EPYC).", "r²SCAN+SOC single point with density of states (24 atoms, 72 k-points, 576-point k-mesh for the density of states): 2.1 min on 16 vCPUs (AMD EPYC).", "Together these used 92 vCPU-minutes."]}}